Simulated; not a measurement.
{"formula": "Zn2SeS", "space_group": "P-4m2", "property": "point defect", "of": {"defect": "V on Zn's site"}, "method": {"name": "r²SCAN supercell at one k-point, searched from several starting structures in PBEsol, corrected for its size, and set against HSE06's band edges", "program": "VASP 6.6.1, with our DFT code for the band edges and the permittivity, and pydefect 0.10.1 for the correction", "known_error": "Twenty-nine levels of Ti to Cu, nearly all in tetrahedral semiconductors, were 0.2 eV from measured ones on average, but both in gaps of over 3.5 eV were 0.8 too high; formation energies were 0.5 eV off for Schottky and Frenkel pairs, nearly all in halides, and a like calculation of neutral oxygen vacancies was 0.8 eV off."}, "notes": ["Where V has a partly filled d or f shell, its levels are less sure, since r²SCAN misplaces such a shell.", "The remaining notes are on the crystal's structure and ground state.", "The gap in r²SCAN is typically 20 to 30% too narrow, by our tests."], "caution": "Some of these results are doubtful; see the notes after them.", "values": {"host_band_gap_eV": 2.76, "stable_charges": [1, 0], "transition_levels": [{"charges": "+1/0", "above_valence_band_eV": 1.55, "below_conduction_band_eV": 1.21}], "formation_energy_with_fermi_level_at_valence_band_top_eV": {"+3": 0.36, "+2": -0.13, "+1": -0.28, "0": 1.27, "-1": 4.39}, "formation_energy_with_fermi_level_in_mid_gap_eV": 1.1, "growth_for_these_energies": {"favours_the_defect": "most", "chemical_potentials_from_elements_at_0_K_eV": {"V": -0.68, "Zn": 0.0}, "in_equilibrium_with": ["the phases into which the crystal would decompose, in its place", "solid ZnS from the Materials Project", "solid VS from the Materials Project"]}, "unpaired_electrons": {"+1": 2, "0": 3}, "capture_of_a_carrier": {"charge_before": 0, "captures": "hole", "zero_phonon_line_eV": 1.55, "relaxation_energy_eV": 0.44, "mean_phonon_energy_meV": 28, "huang_rhys_factor": 15.6, "classical_barrier_to_nonradiative_capture_eV": 0.7, "emission_peak_if_radiative_eV": 1.11, "emission_width_at_300_K_eV": 0.37}}, "structure": {"cell": {"a": 3.909, "c": 5.527}, "sites": [["Zn", "2g", 0, 0.5, 0.2629], ["Se", "1a", 0, 0, 0], ["S", "1c", 0.5, 0.5, 0.5]], "relaxed_in": "r²SCAN", "starting_structure": "a calculated one from the Materials Project"}, "ground_state": {"method": "r²SCAN", "program": "our DFT code", "energy_above_hull_meV_per_atom": 10, "magnetic_order": "none"}, "notes_on_the_results": {"notes": ["Charges from +3 to −3 were calculated, in a supercell of 48 atoms whose images lie 10.3 Å apart. There, at one mean-value k-point, away from Γ, VASP relaxed 43 defect structures with PBEsol, and then, with r²SCAN, the best at each charge that the defect held. A relaxation stops, often at its first step in the second functional, once it is predicted to gain under 4 meV more in the first or 8 meV in the second, and that gain is counted. One that runs out of steps may have up to 50 meV left. The size correction (after Kumagai and Oba) uses a static permittivity of 9.0.", "Aligned by the mean electrostatic potential, HSE06's valence-band top lies 0.38 eV below r²SCAN's, and its conduction-band bottom 0.21 eV above r²SCAN's, whose gap is 2.16 eV with the supercell's settings. Unless it is said below, a deep level stays put while those edges move, so its depth changes by that edge's shift.", "No negative state was found to be stable in the gap (though the crossing (0/−1) lies only 0.36 eV inside the conduction band).", "At a charge of +1, with two unpaired electrons and 90% of the atoms' spin on one V, it has 2 S at 2.35 Å and 2 Se at 2.45 Å, where Zn had 2 S at 2.35 Å and 2 Se at 2.44 Å. At a charge of 0, with three unpaired electrons and 93% of the atoms' spin on one V, it has 2 S at 2.41 Å and 2 Se at 2.52 Å, where Zn had 2 S at 2.35 Å and 2 Se at 2.44 Å.", "These energies put the crystal 10 meV per atom above its competing phases of other formulas, which is within the functional's error, so it is taken as level with them, which narrows the chemical potentials' range or fixes them.", "At a charge of 0 the defect can capture a hole from the valence-band top, which frees 1.55 eV. The atoms then move, by 2.9 amu^½ Å in mass-weighted distance, and give 0.44 eV to phonons, so the emission peaks at 1.11 eV. Of that relaxation, 0.12 eV is the correction for the cell's size, mostly for the ions' polarisation beyond it. The motion and its forces are only those within the cell. By the forces that set off that motion, the phonons' mean energy is 28 meV, and so the Huang–Rhys factor is 16. That makes the band 0.26 eV wide at half its height in the cold, and 0.37 eV at 300 K. The two states' parabolas cross 0.70 eV up, which is the classical barrier to capture without light. Any error in HSE06's gap passes into these energies. Stiff modes rule the phonons' mean energy, so the Huang–Rhys factor is a lower bound. This isn't the light of a transition within V's own d or f shells, which wasn't calculated. In our tests in GaN, this method's emission peaks were 0.15 to 0.9 eV too low.", "With the Fermi level at the valence-band top, the formation energy is 8.21 eV at a charge of −2 and 11.47 eV at −3. By these runs those charges are never stable, and in a larger cell the defect may not keep them.", "With the Fermi level less than 0.28 eV above the valence-band top its energy is below zero, so it would form until it had pushed the Fermi level back.", "The size correction reaches 1.8 eV, so the energy at a charge of +3 is less sure. Only the nearest neighbours are listed, so longer bonds may be left out. HSE06 often makes so wide a gap too narrow, by a few tenths of an eV or, in the widest, by over 2 eV, so levels may lie further from one edge or both than is given, and one just inside the true gap may be missed. The edges' error also passes into the formation energies of charged states, and of those with a shallow or localised carrier."]}, "run_times": {"this_property": ["Our DFT code, r²SCAN single point (4 atoms, 96 k-points): 10 s on 4 vCPUs (AMD EPYC 7R43).", "Our DFT code, HSE06 single point (4 atoms, 108 k-points): 9 s on 16 vCPUs (Intel Xeon).", "Our DFT code, r²SCAN single point with band energies (4 atoms, 216 k-points, bands at 4 k-points): 4 s on 4 vCPUs (AMD EPYC 9R45).", "Our DFT code, r²SCAN DFPT Γ-point phonons, permittivity and Born charges with their ground state (4 atoms, 245 k-points, further k-points of its own for the field's response): 20 s on 4 vCPUs (AMD EPYC 9R45).", "pydefect, finite-size charge corrections, 46 runs: 1 to 4 s each on 4 vCPUs, summing to 97 s.", "Its runs, timed or not, include those on the perfect crystal, and any on an element, but not those behind its hull of competing phases."]}}